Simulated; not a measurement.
{"formula": "K2Lu(CO3)(PO4)", "space_group": "P2_1/m", "property": "electric field gradients and quadrupole couplings", "method": {"name": "r²SCAN", "program": "dft", "known_error": "In our tests on 74 crystals, 83 quadrupole couplings of various elements lay typically 10% from the measured ones, and within 25% four times in five, though small ones can be far off."}, "notes": ["The gradients are for atoms at rest. Vzz is the tensor's principal value of largest size. A coupling is the size of eQVzz/h, for the isotope's tabulated quadrupole moment Q (Stone, IAEA, INDC(NDS)-0833, 2021). A site's number counts its element's sites in the structure's order.", "Spin–orbit coupling is left out, which can move the gradients at and beside Lu. In our tests it moved some heavy elements' by next to nothing, and Bi's in Bi₂Se₃ by over half.", "The remaining notes are on the crystal's structure and ground state.", "The gap in r²SCAN is typically 20 to 30% too narrow, by our tests."], "structure": {"cell": {"a": 5.648, "b": 6.985, "c": 9.956, "beta": 89.86}, "sites": [["K", "4f", 0.2552, 0.0196, 0.219], ["Lu", "2e", 0.2075, 0.25, 0.6255], ["C", "2e", 0.2597, 0.25, 0.8937], ["P", "2e", 0.715, 0.25, 0.4343], ["O", "2e", 0.0513, 0.25, 0.838], ["O", "2e", 0.2927, 0.25, 0.0172], ["O", "2e", 0.436, 0.25, 0.8068], ["O", "2e", 0.4413, 0.25, 0.4504], ["O", "2e", 0.8307, 0.25, 0.5754], ["O", "4f", 0.2078, 0.5683, 0.6413]], "relaxed_in": "r²SCAN", "starting_structure": "a calculated one from the Materials Project"}, "values": {"sites": {"K": {"Vzz_1e21_V_per_m2": -1.34, "asymmetry": 0.71, "Vzz_axis": "towards a neighbouring O", "isotope": "39K", "quadrupole_coupling_size_MHz": 1.96, "highest_NQR_line_MHz": 1.06}, "Lu": {"Vzz_1e21_V_per_m2": 6.39, "asymmetry": 0.57, "isotope": "175Lu", "quadrupole_coupling_size_MHz": 539, "highest_NQR_line_MHz": 112}, "C": {"Vzz_1e21_V_per_m2": 2.95, "asymmetry": 0.39}, "P": {"Vzz_1e21_V_per_m2": -1.2, "asymmetry": 0.12}, "O1": {"Vzz_1e21_V_per_m2": 11.7, "asymmetry": 0.69, "isotope": "17O", "quadrupole_coupling_size_MHz": 7.27, "highest_NQR_line_MHz": 2.02}, "O2": {"Vzz_1e21_V_per_m2": -12.8, "asymmetry": 0.7, "isotope": "17O", "quadrupole_coupling_size_MHz": 7.92, "highest_NQR_line_MHz": 2.2}, "O3": {"Vzz_1e21_V_per_m2": 12.0, "asymmetry": 0.56, "isotope": "17O", "quadrupole_coupling_size_MHz": 7.46, "highest_NQR_line_MHz": 2.12}, "O4": {"Vzz_1e21_V_per_m2": 8.77, "asymmetry": 0.21, "isotope": "17O", "quadrupole_coupling_size_MHz": 5.43, "highest_NQR_line_MHz": 1.61}, "O5": {"Vzz_1e21_V_per_m2": 8.58, "asymmetry": 0.24, "isotope": "17O", "quadrupole_coupling_size_MHz": 5.31, "highest_NQR_line_MHz": 1.57}, "O6": {"Vzz_1e21_V_per_m2": 8.8, "asymmetry": 0.09, "isotope": "17O", "quadrupole_coupling_size_MHz": 5.45, "highest_NQR_line_MHz": 1.63}}}, "ground_state": {"method": "r²SCAN", "program": "dft", "energy_above_hull_meV_per_atom": 42, "magnetic_order": "none"}, "run_times": {"this_property": ["r²SCAN single point with electric field gradients (24 atoms, 96 k-points): 15 s on 16 vCPUs (Intel Xeon)."]}}